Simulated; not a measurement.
{"formula": "AcBiOSe2", "space_group": "P4/nmm", "property": "refractive index and optical absorption", "method": {"name": "r²SCAN+rVV10 by independent particles, moved to HSE06's gap, without excitons, local fields, phonons or spin–orbit coupling", "program": "dft", "known_error": "In our test on PbTe, whose gap spin–orbit coupling nearly closes, this method falsely made it a solar cell of 28% efficiency."}, "notes": ["If p, d or f levels of Bi form a band edge, spin–orbit coupling mixes them, which can shrink the spread between polarisations.", "The onsets share the error of HSE06's gap. In our tests on 56 compounds of Tl, Pb or Bi, HSE06 without spin–orbit coupling missed the measured gap by 0.5 eV on average, and was usually too wide.", "Coordinates of k are in the reciprocal axes of the conventional cell.", "The remaining notes are on the crystal's structure and ground state.", "The ground state's two gaps alone don't show whether spin–orbit coupling has inverted the bands.", "Without spin–orbit coupling, the gap in r²SCAN+rVV10 of a compound of Pb, Bi or Po can be far wider than the real one, as it is in PbTe and Bi₂Te₃.", "With spin–orbit coupling a gap in r²SCAN+rVV10 is usually too narrow, unless the bands are inverted, so it needn't be nearer the real one than the gap without."], "caution": "Some of these results are doubtful; see the notes after them.", "values": {"refractive_index_at_long_wavelengths": 3.76, "electronic_permittivity": 14.1, "refractive_index_at_589_nm": 3.95, "refractive_index_at_589_nm_by_polarisation": {"across c": 4.32, "along c": 3.28}, "birefringence_at_long_wavelengths": 1.143, "birefringence_at_589_nm": 1.032, "abbe_number": null, "onset_of_direct_absorption_at_1_per_μm_eV": 1.03, "onset_above_band_gap_eV": 0.0, "onset_of_direct_absorption_at_10_per_μm_eV": 1.41, "direct_absorption_at_589_nm_per_μm": 48, "efficiency_of_an_ideal_solar_cell_0.5_μm_thick_by_direct_absorption_percent": 31.5}, "structure": {"origin_choice": 2, "cell": {"a": 4.199, "c": 14.741}, "sites": [["Bi", "2c", 0.25, 0.25, 0.3719], ["Ac", "2c", 0.25, 0.25, 0.912], ["O", "2a", 0.75, 0.25, 0], ["Se", "2c", 0.25, 0.25, 0.1942], ["Se", "2c", 0.25, 0.25, 0.6032]], "relaxed_in": "r²SCAN+rVV10", "starting_structure": "a calculated one from the Alexandria database"}, "ground_state": {"method": "r²SCAN+rVV10", "program": "dft", "energy_above_hull_meV_per_atom": 0, "magnetic_order": "none"}, "notes_on_the_results": {"notes": ["Spin–orbit coupling takes much of HSE06's gap, so this spectrum, which lacks it, may be far from the real one.", "Every transition is moved up by 0.16 eV, which makes the least direct gap 1.03 eV, as in HSE06. That is also its band gap.", "The transition across r²SCAN+rVV10's least direct gap, at a point near k = (0.47, 0, 0), is allowed: its Kane energy 2|p|²/m is 1.85 eV, as a mean over polarisations (2.8 across c and 0.00 along c).", "Some polarisation reaches 1 per μm at 1.03 eV, and at 1.56 eV all of them do, a spread of 0.53 eV. By axis, it is first reached at 1.03 eV across c and 1.56 eV along c.", "Up to 8 eV, the mean ε₂, smoothed by 0.1 eV, has peaks of 20 at 1.8 eV, 21 at 2.2 eV and 10 at 4.4 eV.", "Light of 589 nm lies above the direct gap, so the index there is the real part of a complex one, which we haven't tested and which can change fast with the wavelength. The mean index doesn't rise from 656 nm to 486, where it is 3.87 and 2.22, so it has no Abbe number.", "Sunlight (AM1.5G) offers 46.5 mA/cm² above the band gap of 1.03 eV, of which a film 500 nm thick on a mirror, with no reflection at its front, absorbs 46.1. With only the radiative loss of a perfect absorber with that gap, a film's efficiency would be 31.5%.", "Spin–orbit coupling, which is left out, narrows the least direct gap by 0.55 eV, and may move the onsets by as much. A solar cell's efficiency could be far from this one.", "Spin–orbit coupling may invert these bands, which would make this spectrum's edge false."]}, "run_times": {"this_property": ["HSE06 single point with band energies (10 atoms, 98 k-points, bands at 4 k-points): 46 s on 32 vCPUs (Intel Xeon).", "r²SCAN+rVV10 single point with independent-particle optics, 2 runs (10 atoms, 144 k-points): 85 s (1 k-point for the optics, 40 empty bands) and 11 min (72 empty bands, k·p interpolation between the k-points) on 4 vCPUs (Intel Xeon).", "Together these used 75 vCPU-minutes."]}}